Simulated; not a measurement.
{"formula": "La3Zn11", "space_group": "Immm", "property": "relaxed structure and formation energy", "method": {"name": "r²SCAN", "program": "dft", "known_error": "On alloys and other crystals with few anions or none in our tests, it missed measured formation enthalpies by 0.05 eV per atom and volumes by 1.5% on average. Its competing phases and elements may have used any of our builds. Put on one zero, their energies agreed within 0.13 meV per atom in nine of ten, but about one magnetic run in fifty ended in another state."}, "notes": ["The hull is built from a list of measured and predicted phases of these elements, in the same method. Most of those were relaxed by a learned potential and then loosely by DFT, which in a few left the potential's cell as it was.", "The states at the Fermi level are averaged over about 0.1 eV.", "A label such as La1 counts that element's sites, in the structure's order.", "The formation energy is relative to double hcp La and hcp Zn.", "Our list of phases has no other structure of this formula, so none was compared."], "values": {"formation_energy_eV_per_atom": -0.351, "energy_above_hull_meV_per_atom": 24, "cohesive_energy_eV_per_atom": 2.35, "band_gap_eV": 0.0, "states_at_fermi_level_per_eV_per_atom": 0.49, "unenhanced_sommerfeld_coefficient_mJ_per_K2_per_mol_of_atoms": 1.15, "density_g_per_cm3": 6.99, "volume_Å3_per_atom": 19.27, "magnetic_order": "none", "dimensions_of_bonding": 3, "is_polar": false, "nearest_neighbours_Å": {"Zn–Zn": 2.52, "La–Zn": 3.1}, "neighbours": {"La1": "16 Zn (4 at 3.12, 8 at 3.33 and 4 at 3.60 Å) and 2 La at 4.00 Å", "La2": "16 Zn at 3.10 to 3.56 Å and 1 La at 4.00 Å", "Zn1": "8 Zn (4 at 2.69 and 4 at 2.77 Å) and 4 La at 3.56 Å", "Zn2": "9 Zn at 2.61 to 3.24 Å and 4 La (2 at 3.19 and 2 at 3.60 Å)", "Zn3": "6 Zn at 2.58 to 2.94 Å and 4 La (2 at 3.10, 1 at 3.12 and 1 at 3.29 Å)", "Zn4": "5 Zn at 2.52 to 2.86 Å and 5 La (2 at 3.20, 1 at 3.24 and 2 at 3.33 Å)"}, "lowest_mixture_of_other_formulas": [{"formula": "LaZn4", "space_group": "Cmcm", "share_of_atoms": 0.893, "formation_energy_eV_per_atom": -0.372, "structure_is_from": "the Materials Project"}, {"formula": "LaZn2", "space_group": "Imma", "share_of_atoms": 0.107, "formation_energy_eV_per_atom": -0.4, "structure_is_from": "the Materials Project"}], "energy_above_that_mixture_meV_per_atom": 24}, "structure": {"cell": {"a": 4.503, "b": 8.867, "c": 13.509}, "sites": [["La", "2a", 0, 0, 0], ["La", "4i", 0, 0, 0.2963], ["Zn", "2d", 0.5, 0, 0.5], ["Zn", "4h", 0, 0.1829, 0.5], ["Zn", "8l", 0, 0.2823, 0.1382], ["Zn", "8l", 0, 0.358, 0.3443]], "relaxed_in": "r²SCAN", "before_relaxation": {"source": "a calculated one, made by putting other elements into a structure from the Materials Project or the Crystallography Open Database and relaxing it with the learned potential PET-OMat", "space_group": "Immm", "cell": {"a": 4.592, "b": 8.882, "c": 13.58}, "sites": [["La", "2a", 0, 0, 0], ["La", "4i", 0, 0, 0.2947], ["Zn", "2d", 0.5, 0, 0.5], ["Zn", "4h", 0, 0.1816, 0.5], ["Zn", "8l", 0, 0.2848, 0.1393], ["Zn", "8l", 0, 0.3573, 0.344]]}}, "notes_on_the_results": {"notes": ["DFT reaches this structure both by itself and after a learned potential has taken the relaxation's first steps. No distortion of lower symmetry was looked for, except any that an order of spins or orbitals brings, so the crystal may be unstable against one.", "No lower state came from starting with parallel spins."]}, "run_times": {"relaxation_and_ground_state": ["The learned potential PET-MAD, first guess at the structure, which DFT may not use (14 atoms): 11 s on 4 vCPUs (AMD EPYC).", "r²SCAN single point, 3 runs (14 atoms): from 15 s (135 k-points, light settings) to 23 s (45 k-points, spin-polarised) on 4 vCPUs (AMD EPYC), summing to 60 s.", "r²SCAN single point, 3 runs (14 atoms): from 8 s (135 k-points, spin-polarised, light settings) to 12 s (324 k-points) on 16 vCPUs (AMD EPYC), summing to 32 s.", "r²SCAN relaxation (14 atoms, 135 k-points, 6 steps): 16 s on 16 vCPUs (AMD EPYC).", "r²SCAN relaxation (14 atoms, 48 k-points, 4 steps): 18 s on 4 vCPUs (AMD EPYC).", "r²SCAN single point with band energies (14 atoms, 189 k-points, bands at 135 k-points): 20 s on 16 vCPUs (AMD EPYC).", "Together these used 24 vCPU-minutes."]}}